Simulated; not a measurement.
{"formula": "Ca4Al6O12Te", "space_group": "I-43m", "property": "Seebeck coefficient against doping and temperature", "of": {"carriers": "holes"}, "method": {"name": "Boltzmann equation at a constant relaxation time, on r²SCAN's bands with spin–orbit coupling", "program": "The DFT code and BoltzTraP2 26.3.1"}, "notes": ["BoltzTraP2 interpolated the bands from 26 k-points that symmetry leaves distinct, and misses further points near the edges by about 1 meV.", "Each mass is that of one parabolic band with as many holes and the same conductivity or Seebeck coefficient.", "While one sign of carrier conducts, the coefficient depends on how the relaxation time changes with energy, and not on its length. The second set of values has scattering in proportion to the density of states, which in doped crystals missed measurements by more, nearly always falling short, and sometimes had the wrong sign.", "The highest power factor is sought among the dopings of 10¹⁷ to 10²¹ per cm³ that give the coefficient the carriers' own sign, and leave the Fermi level within 0.5 eV of the gap.", "Doping only moves the Fermi level in the static crystal's bands, which is crude at 10²¹ per cm³. Phonon drag and polarons are left out, and whether the crystal can be so doped or so heated isn't calculated.", "The remaining notes are on the crystal's structure and ground state.", "The gap in r²SCAN is typically 20 to 30% too narrow, by our tests.", "With spin–orbit coupling a gap in r²SCAN is usually too narrow, so it needn't be nearer the real one than the gap without."], "caution": "Some of these results are doubtful; see the notes after them.", "structure": {"cell": {"a": 9.161}, "sites": [["Ca", "8c", 0.1968, 0.1968, 0.1968], ["Al", "12d", 0.25, 0.5, 0], ["O", "24g", 0.1504, 0.1504, 0.4371], ["Te", "2a", 0, 0, 0]], "relaxed_in": "r²SCAN", "starting_structure": "a calculated one from the Materials Project"}, "values": {"net_doping_per_cm3": [1e+18, 1e+19, 1e+20, 1e+21], "seebeck_coefficient_microvolt_per_K": {"300 K": [775, 577, 378, 173], "600 K": [787, 589, 390, 184], "900 K": [791, 592, 393, 187]}, "seebeck_coefficient_with_scattering_by_density_of_states_microvolt_per_K": {"300 K": [782, 583, 385, 184], "600 K": [793, 594, 395, 190], "900 K": [795, 597, 398, 192]}, "conductivity_over_relaxation_time_1e18_per_ohm_m_s": {"300 K": [0.0014, 0.014, 0.14, 1.3], "600 K": [0.00082, 0.0082, 0.081, 0.74], "900 K": [0.00056, 0.0056, 0.055, 0.5]}, "fermi_level_below_the_valence_band_top_eV": {"300 K": [-0.2, -0.14, -0.08, -0.01], "600 K": [-0.42, -0.31, -0.19, -0.06], "900 K": [-0.66, -0.48, -0.3, -0.12]}, "conductivity_mass_in_electron_masses": {"300 K": [20, 20, 20, 22], "600 K": [34, 34, 35, 38], "900 K": [50, 50, 51, 56]}, "seebeck_mass_in_electron_masses": {"300 K": [8.9, 8.9, 8.7, 7.5], "600 K": [4.9, 4.9, 4.8, 4.2], "900 K": [3.3, 3.3, 3.3, 2.9]}, "highest_power_factor_over_relaxation_time_1e10_W_per_m_K2_s": {"300 K": 3.9, "600 K": 2.5, "900 K": 1.8}, "doping_at_that_power_factor_per_cm3": {"300 K": 7e+20, "600 K": 8e+20, "900 K": 8e+20}, "seebeck_coefficient_at_that_power_factor_microvolt_per_K": {"300 K": 201, "600 K": 202, "900 K": 205}, "gap_of_these_bands_eV": 3.48}, "ground_state": {"method": "r²SCAN", "program": "dft", "energy_above_hull_meV_per_atom": 0, "magnetic_order": "none"}, "notes_on_the_results": {"notes": ["The holes are so heavy that they may hop rather than move in bands, which the calculation assumes.", "The bands have a gap of 3.48 eV, against a gap of 3.67 eV without spin–orbit coupling.", "Within 0.3 eV of their top, the valence bands have maxima at Γ (one valley, shared by 2 bands)."], "on_the_method": {"known_error": "In our only tests with gaps over 1 eV in r²SCAN, on three oxides and TiCoSb, whose gaps reach 2.2 eV, it fell short of all 14 measured coefficients, typically by a third."}}, "run_times": {"this_property": ["r²SCAN+SOC single point with band energies, 3 runs (23 atoms, 3×3×3 k-mesh): from 19 s (bands at 8 k-points) to 53 s (bands at 32 k-points) on 16 vCPUs (AMD EPYC), summing to 1.7 min.", "BoltzTraP2, band interpolation and Boltzmann transport (23 atoms, 8 bands, 26 irreducible k-points): 3 s on 4 vCPUs (AMD EPYC).", "BoltzTraP2, band interpolation and search for valleys (23 atoms, 8 bands, 26 irreducible k-points): 2 s on 4 vCPUs (AMD EPYC).", "Together these used 28 vCPU-minutes."]}}